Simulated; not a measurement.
{"formula": "BaGa(BO3)F2", "space_group": "P6_3/m", "property": "point defect", "of": {"defect": "Er on Ba's site"}, "method": {"name": "HSE06 supercell at one k-point, with the atoms held where r²SCAN left them after a search in PBEsol, and corrected for its size, with the 4f electrons of Er held in the core, as many as Er³⁺ has", "program": "VASP 6.6.1, with our DFT code for the band gap and the permittivities, and pydefect 0.10.1 for the correction", "known_error": "This sort of defect wasn't checked systematically, but donors' levels deeper than 0.1 eV were 0.3 eV from measured ones on average, and anion vacancies' 0.5 eV; any level at which the 4f shell of Er gains or loses an electron is missing, and so is any charge that needs one."}, "notes": ["Charges from +1 to −1 were calculated, in a supercell of 64 atoms whose images lie 9.6 Å apart. There, at one mean-value k-point, away from Γ, VASP relaxed nine defect structures with PBEsol, and then, with r²SCAN, the best at each charge that the defect held. A relaxation stops, often at its first step in the second functional, once it is predicted to gain under 4 meV more in the first or 8 meV in the second, and that gain is counted. One that runs out of steps may have up to 50 meV left. The size correction (after Kumagai and Oba) uses a static permittivity of 9.4 to 10.1 by axis.", "The remaining notes are on the crystal's structure and ground state.", "The gap in r²SCAN is typically 20 to 30% too narrow, by our tests."], "caution": "Some of these results are doubtful; see the notes after them.", "values": {"host_band_gap_eV": 7.21, "stable_charges": [1, -1], "transition_levels": [{"charges": "+1/-1", "above_valence_band_eV": 5.7, "below_conduction_band_eV": 1.51}]}, "structure": {"cell": {"a": 4.894, "c": 9.579}, "sites": [["Ba", "2b", 0, 0, 0], ["Ga", "2c", "1/3", "2/3", 0.25], ["B", "2d", "2/3", "1/3", 0.25], ["O", "6h", 0.3753, 0.0652, 0.25], ["F", "4f", "1/3", "2/3", 0.0457]], "relaxed_in": "r²SCAN", "starting_structure": "a measured one from the Crystallography Open Database"}, "ground_state": {"method": "r²SCAN", "program": "our DFT code", "energy_above_hull_meV_per_atom": 0, "magnetic_order": "none"}, "notes_on_the_results": {"notes": ["VASP then ran HSE06 on three of the defect's structures and on the perfect cell, with the atoms held. Those are the states that were stable in r²SCAN or might become so, and the hybrid hasn't tested any other charge. The valence-band top is the perfect cell's highest level, moved by r²SCAN's step from its k-point to the true top, and the gap of 7.2 eV is HSE06's by our DFT code.", "As the Fermi level rises through the gap, the defect's charge goes from +1 to −1. (+1/−1) lies 5.70 eV above the valence-band top and 1.51 eV below the conduction-band bottom. It takes more than one electron at once (negative U), and there the charge 0 lies 0.56 eV higher.", "Counting from the valence-band top, the study from r²SCAN's energies, in the same gap, has (+1/0) at 5.55 eV; (0/−1) unsettled at 5.78 eV. That study's energy at a charge of 0 isn't plain r²SCAN's, whose self-interaction tends to spread a carrier. The trapped electron's energy is taken from its orbital, as calculated in the same structure without that carrier.", "At a charge of +1, it has 4 F at 2.23 to 2.38 Å and 4 O at 2.42 to 2.92 Å, where Ba had 6 F at 2.86 Å and 6 O at 2.94 Å (of which 2 O are now 3.22 to 3.48 Å away and 2 F are now 3.40 to 3.43 Å away), and lies 0.6 Å off the site. At a charge of −1, it has 4 F at 1.99 to 2.38 Å and 3 O at 2.34 to 2.49 Å, where Ba had 6 F at 2.86 Å and 6 O at 2.94 Å (of which 3 O are now 3.29 to 3.91 Å away and 2 F are now 3.53 to 4.10 Å away), and lies 0.8 Å off the site, and one F atom has moved 1.7 Å towards the defect's site.", "With self-interaction taken out, the study in r²SCAN traps an electron 1.67 eV from the conduction-band bottom, at a charge of 0. Methods can differ by half an eV or more on such a carrier, even on one structure.", "At a charge of −1 at least one starting structure didn't settle, or rearranged the whole cell, and is left out. The 4f electrons of Er are held in the core, so any band edge, level or trapping that they would bring is left out.", "This Er has its usual valence at a charge of +1, so at −1 the last electrons may be trapped on the host's atoms beside it. Places off the site weren't searched at a charge of +1, and so small an ion may lie lower at one. Only the nearest neighbours are listed, so longer bonds may be left out.", "HSE06 often makes so wide a gap too narrow, by a few tenths of an eV or, in the widest, by over 2 eV, so levels may lie further from one edge or both than is given, and one just inside the true gap may be missed."]}, "run_times": {"this_property": ["Our DFT code, r²SCAN single point (16 atoms, 75 k-points): 12 s on 4 vCPUs (AMD EPYC).", "Our DFT code, HSE06 single point with band energies (16 atoms, 32 k-points, bands at 1 k-point): 29 s on 16 vCPUs (AMD EPYC).", "Our DFT code, r²SCAN single point with band energies (16 atoms, 108 k-points, bands at 4 k-points): 19 s on 4 vCPUs (Intel Xeon).", "Our DFT code, r²SCAN DFPT Γ-point phonons, permittivity and Born charges with their ground state (16 atoms, 75 k-points, further k-points of its own for the field's response): 20 s on 16 vCPUs (AMD EPYC).", "pydefect, finite-size charge corrections, 16 runs: 2 to 4 s each on 4 vCPUs, summing to 37 s.", "Its runs, timed or not, include those on the perfect crystal, and the semilocal search for the defect's structures."]}}